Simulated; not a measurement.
{"formula": "ThGa2", "space_group": "P6/mmm", "property": "Seebeck coefficient against doping and temperature", "of": {"carriers": "holes"}, "method": {"name": "Boltzmann equation at a constant relaxation time, on r²SCAN's bands with spin–orbit coupling", "program": "The DFT code and BoltzTraP2 26.3.1", "known_error": "In our tests on six undoped semimetals at 300 K, it had the wrong sign in four, and missed the measured coefficients by 9 to 177 μV/K. In later tests with the DFT code on ScAs and WSi₂, whose bands overlap by over 1 eV, it had the right signs, and missed their small coefficients by up to 7 μV/K. Our only test on a doped crystal whose bands overlap by over 0.1 eV in r²SCAN was Cu₃SbSe₄, which is really a semiconductor, and there it missed measured coefficients by up to 340 μV/K."}, "notes": ["Each mass is that of one parabolic band with as many holes and the same conductivity or Seebeck coefficient. Those are of the holes alone, and count the undoped crystal's own among them.", "The values without an axis are for grains of all orientations side by side.", "While one sign of carrier conducts, the coefficient depends on how the relaxation time changes with energy, and not on its length. The second set of values has scattering in proportion to the density of states, which in doped crystals missed measurements by more, nearly always falling short, and sometimes had the wrong sign. Among undoped semimetals it had the measured sign in CoSi, NbP, NbAs, TaAs and ScAs, but on r²SCAN's bands not in Fe₂VAl.", "Doping only moves the Fermi level in the static crystal's bands, which is crude at 10²¹ per cm³. Phonon drag and polarons are left out, and whether the crystal can be so doped or so heated isn't calculated.", "The remaining notes are on the crystal's structure and ground state.", "A real form can lie above another if it is made at high pressure or temperature. DFT can also misrank two forms, as r²SCAN puts rutile above anatase, and hcp Co above bcc."], "caution": "Some of these results are doubtful; see the notes after them.", "structure": {"cell": {"a": 4.232, "c": 4.292}, "sites": [["Th", "1a", 0, 0, 0], ["Ga", "2d", "1/3", "2/3", 0.5]], "relaxed_in": "r²SCAN", "starting_structure": "a measured one from the Crystallography Open Database"}, "values": {"net_doping_per_cm3": [1e+18, 1e+19, 1e+20, 1e+21], "seebeck_coefficient_microvolt_per_K": {"300 K": [-37, -37, -37, 12], "600 K": [-55, -55, -54, 10], "900 K": [-57, -56, -53, 4]}, "seebeck_coefficient_with_scattering_by_density_of_states_microvolt_per_K": {"300 K": [-7, -7, -8, 10], "600 K": [-6, -6, -6, 10], "900 K": [-1, 0, 0, 11]}, "seebeck_coefficient_by_axis_microvolt_per_K": {"a": {"300 K": [-32, -32, -32, 11], "600 K": [-47, -47, -45, 10], "900 K": [-48, -48, -45, 5]}, "c": {"300 K": [-51, -51, -53, 17], "600 K": [-78, -78, -77, 10], "900 K": [-80, -80, -77, -1]}}, "conductivity_over_relaxation_time_1e18_per_ohm_m_s": {"300 K": [140, 140, 130, 89], "600 K": [140, 140, 130, 100], "900 K": [150, 150, 140, 130]}, "conductivity_over_relaxation_time_by_axis_1e18_per_ohm_m_s": {"a": {"300 K": [150, 150, 140, 110], "600 K": [160, 150, 150, 120], "900 K": [160, 160, 160, 140]}, "c": {"300 K": [110, 110, 100, 53], "600 K": [110, 110, 100, 70], "900 K": [120, 120, 120, 92]}}, "undoped_seebeck_coefficient_microvolt_per_K": {"300 K": -37, "600 K": -55, "900 K": -57}, "undoped_seebeck_coefficient_with_scattering_by_density_of_states_microvolt_per_K": {"300 K": -7, "600 K": -6, "900 K": -1}, "undoped_seebeck_coefficient_by_axis_microvolt_per_K": {"a": {"300 K": -32, "600 K": -47, "900 K": -48}, "c": {"300 K": -51, "600 K": -78, "900 K": -80}}, "undoped_conductivity_over_relaxation_time_1e18_per_ohm_m_s": {"300 K": 140, "600 K": 140, "900 K": 150}, "undoped_conductivity_over_relaxation_time_by_axis_1e18_per_ohm_m_s": {"a": {"300 K": 150, "600 K": 160, "900 K": 160}, "c": {"300 K": 110, "600 K": 110, "900 K": 120}}, "undoped_carriers_of_each_sign_per_cm3": {"300 K": 5.8e+20, "600 K": 6.4e+20, "900 K": 7.4e+20}, "fermi_level_below_the_valence_band_top_eV": {"300 K": [0.23, 0.24, 0.25, 0.39], "600 K": [0.25, 0.25, 0.26, 0.39], "900 K": [0.26, 0.26, 0.27, 0.39]}, "conductivity_mass_in_electron_masses": {"300 K": [0.45, 0.45, 0.46, 0.44], "600 K": [0.44, 0.44, 0.45, 0.42], "900 K": [0.43, 0.43, 0.43, 0.41]}, "seebeck_mass_in_electron_masses": {"300 K": [0.64, 0.64, 0.66, 1.4], "600 K": [0.89, 0.89, 0.92, 1.4], "900 K": [1.1, 1.1, 1.1, 1.3]}, "highest_power_factor_over_relaxation_time_1e10_W_per_m_K2_s": {"300 K": 1.3, "600 K": 1.0, "900 K": 0.16}, "doping_at_that_power_factor_per_cm3": {"300 K": 1e+21, "600 K": 1e+21, "900 K": 1e+21}, "seebeck_coefficient_at_that_power_factor_microvolt_per_K": {"300 K": 12, "600 K": 10, "900 K": 4}, "overlap_of_these_bands_eV": 0.64}, "ground_state": {"method": "r²SCAN", "program": "dft", "energy_above_hull_meV_per_atom": 6, "magnetic_order": "none"}, "notes_on_the_results": {"notes": ["The undoped crystal's own electrons and holes change the coefficient by 10 μV/K or more up to 10²¹ per cm³ at 300 K, up to 10²¹ at 600 K and up to 10²¹ at 900 K, and the second set's often at heavier doping and lower temperature too. Those values, of which some even have their sign reversed, hang on the overlap, and on giving electrons and holes the same relaxation time. r²SCAN can close a real gap.", "The bands have an overlap of 0.64 eV, against an overlap of 0.71 eV without spin–orbit coupling. A narrow gap or an overlap can change much with the method, and these results with it. r²SCAN puts empty f bands too low and filled ones too high, so these results would be unreliable if the narrow f bands of Th lay near a band edge, which this calculation doesn't tell.", "Within 0.3 eV of their top, the valence bands have maxima at a point near k = (0.02, 0, 0.32) (2 valleys) and at a point near k = (0.04, 0.03, 0.5) (one valley, 0.01 eV lower). Here k is in the reciprocal axes of the conventional cell. Valleys with a barrier of under 15 meV between them count as one.", "BoltzTraP2 interpolated the bands from 778 k-points that symmetry leaves distinct, and misses further points in and around the overlap by about 12 meV.", "If the real crystal has a gap, even HSE06 may leave it too narrow or closed, since the structure was relaxed without one, which can move the bonds that set it.", "The undoped values hang on the overlap, and the coefficient above all on the assumption that electrons and holes have the same relaxation time.", "The highest power factor is sought among the dopings of 10¹⁷ to 10²¹ per cm³ that give the coefficient the carriers' own sign, and leave the Fermi level within 0.5 eV of the overlap. At 300, 600 and 900 K it is still rising at one of those limits. At 300, 600 and 900 K its coefficient is under 100 μV/K in size, so the carriers' own conduction of heat would leave a poor thermoelectric.", "The remaining notes are on the crystal's structure and ground state.", "The crystal lies 6 meV per atom above another structure of this formula, a measured one (COD 1522653) in space group I4_1/amd."]}, "run_times": {"this_property": ["r²SCAN+SOC single point with band energies (3 atoms, 10×10×10 k-mesh, bands at 60 k-points): 29 s on 4 vCPUs (Intel Xeon).", "r²SCAN+SOC single point with band energies, 3 runs (3 atoms, 10×10×10 k-mesh): from 9 s (bands at 255 k-points) to 14 s (bands at 249 k-points) on 16 vCPUs (Intel Xeon), summing to 36 s.", "BoltzTraP2, band interpolation and Boltzmann transport (3 atoms, 8 bands, 778 irreducible k-points): 70 s on 4 vCPUs (AMD EPYC).", "BoltzTraP2, band interpolation and search for valleys (3 atoms, 8 bands, 778 irreducible k-points): 62 s on 4 vCPUs (AMD EPYC).", "Together these used 20 vCPU-minutes."]}}